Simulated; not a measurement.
{"formula": "YMn6Ge6", "space_group": "P6/mmm", "property": "magnetic moments under pressure", "method": {"name": "r²SCAN, from cells of slightly less and more volume with the shape and atoms relaxed, at 0 K", "program": "dft", "known_error": "In our tests of r²SCAN on three strongly magnetic metals, the net moment's fall with pressure was within 12% of the measured one in two of them, but three times too small in YFe₂, and in 29 crystals whose d ln m/d ln V was 1 or more, another meta-GGA found no magnetic order in half, and typically differed by a factor of two in the rest."}, "notes": ["r²SCAN can give V, Cr or Mn moments that are too large, or that the real metal lacks, and may then make it far too soft. In one test, on ten metals in which a third or more of the atoms were of those elements and had at least 1 μB, three bulk moduli were 24 to 43% below the measured ones, and the rest within 18%.", "The remaining notes are on the crystal's structure and ground state.", "r²SCAN can give a metal moments that are too large, or that the real one lacks, and can choose the wrong order."], "values": {"log_moment_slope_with_log_volume": 1.03, "hydrostatic_bulk_modulus_GPa": 131}, "structure": {"cell": {"a": 5.183, "c": 8.145}, "sites": [["Y", "1a", 0, 0, 0], ["Mn", "6i", 0.5, 0, 0.2517], ["Ge", "2c", "1/3", "2/3", 0], ["Ge", "2d", "1/3", "2/3", 0.5], ["Ge", "2e", 0, 0, 0.3448]], "relaxed_in": "r²SCAN", "starting_structure": "a calculated one from the Materials Project"}, "ground_state": {"method": "r²SCAN", "program": "dft", "energy_above_hull_meV_per_atom": 36, "magnetic_order": "antiferromagnetic"}, "notes_on_the_results": {"notes": ["With 2% less and more volume (steps of 0.02 in ln V), and the shape and atoms relaxed, in the same magnetic order, the pressure changes by +2.78 and −2.47 GPa, which is a bulk modulus of 131 GPa. Each 1% of volume changes a by 0.36% and c by 0.28%.", "The integral of the spin density's size, which is 1.30 μB per atom, changes by −1.98% when squeezed and by +2.14% when stretched, so d ln m/d ln V is 1.03."]}, "run_times": {"this_property": ["r²SCAN relaxation in a fixed cell, 5 runs (26 atoms, 300 k-points, spin-polarised): from 46 s to 58 s (both of those: 2 steps) on 16 vCPUs (AMD EPYC), summing to 4.4 min."]}}